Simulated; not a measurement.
{"formula": "Ni4PdPt4", "space_group": "I4/mmm", "property": "Bader charges", "method": {"name": "r²SCAN, with Bader's analysis of the density", "program": "our DFT code", "known_error": "In our tests on over 100 crystals, our DFT code's and VASP's mean charges of an element differed by 0.01 e in the median, and by about 0.3 e at most, in perchlorates, where our DFT code's match a calculation with all the electrons."}, "notes": ["A Bader charge is not an oxidation state: in a salt it's usually smaller, and in an alloy it also counts how the atoms share the space.", "Our own script averages the atoms' charges, and gives any maximum of the density on a bond between two like atoms of a non-metal or metalloid to those atoms.", "Electrons between the atoms, as in an electride, count as an atom's unless the density has a maximum there.", "The values leave out spin–orbit coupling.", "The remaining notes are on the crystal's structure and ground state.", "r²SCAN can give a metal moments that are too large, or that the real one lacks, and can choose the wrong order."], "values": {"mean_charges_e": {"Ni": 0.38, "Pd": -0.11, "Pt": -0.36}, "mean_basin_volumes_Å3": {"Ni": 10.3, "Pd": 14.5, "Pt": 16.2}}, "structure": {"cell": {"a": 8.077, "c": 3.696}, "sites": [["Ni", "8h", 0.3301, 0.3301, 0], ["Pd", "2a", 0, 0, 0], ["Pt", "8i", 0.3247, 0, 0]], "relaxed_in": "r²SCAN", "starting_structure": "a calculated one from the Alexandria database"}, "ground_state": {"method": "r²SCAN", "program": "our DFT code", "energy_above_hull_meV_per_atom": 61, "magnetic_order": "ferromagnetic"}, "run_times": {"this_property": ["Our DFT code, r²SCAN single point with Bader charges (9 atoms, 1,029 k-points, spin-polarised): 72 s on 16 vCPUs (AMD EPYC)."]}}